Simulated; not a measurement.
{"formula": "W2CrMn3", "space_group": "R-3m", "property": "magnetic ground state among collinear orders", "method": {"name": "r²SCAN", "program": "dft", "known_error": "On metals of V to Ni other than oxides and halides in our tests, it told rightly whether a magnet has a net moment or is an antiferromagnet in 82 of 96, made strong magnets' net moments 14% too large on average, and gave moments to 13 of 22 that have no magnetic order. Its competing phases and elements may have used any of our builds. Put on one zero, their energies agreed within 0.13 meV per atom in nine of ten, but about one magnetic run in fifty ended in another state."}, "notes": ["The moments are spins alone, and a site's is that within a sphere whose radius is about 0.4 of its atom's shortest bond.", "The values with spin–orbit coupling rest on a further run, with no atom moved and the spins started along c. All the others leave it out.", "Moments that are too large can reverse the polarisation's sign, as they do in iron.", "r²SCAN puts the magnetic metals Cr, Fe and Co too low in energy beside many of their compounds, so one that has been made can seem unstable, most of all where that element is among its competing phases.", "In our tests r²SCAN made most magnetic metals' net moments too large, a few by over half. A weak moment can be several times too large, and even a large one may not be real."], "caution": "Some of these results are doubtful; see the notes after them.", "structure": {"cell": {"a": 4.865, "c": 11.439}, "sites": [["W", "6c", 0, 0, 0.3761], ["Cr", "3a", 0, 0, 0], ["Mn", "9d", 0.5, 0, 0.5]], "relaxed_in": "r²SCAN", "starting_structure": "a calculated one from the Alexandria database"}, "values": {"magnetic_order": "ferrimagnetic", "kind_of_order_is_decided_in_this_method": true, "net_moment_μB_per_formula_unit": 5.0, "magnetisation_T": 0.75, "site_moments_μB": {"Cr": -1.54, "Mn": 2.2}, "spin_polarisation_at_fermi_level_percent": -31, "with_spin_orbit": {"sizes_of_spin_moments_μB": {"Cr": 1.54, "Mn": 2.19}, "net_spin_moment_μB_per_formula_unit": 4.98}, "without_it_on_the_same_k_points": {"sizes_of_spin_moments_μB": {"Cr": 1.54, "Mn": 2.21}, "net_spin_moment_μB_per_formula_unit": 5.06}, "list_of_orders": [{"order": "the ground state's order (spins opposed in all of the Cr–Mn pairs at 2.37 Å, none of the Mn–Mn pairs at 2.43 Å and none at 4.06 Å)", "energy_meV_per_magnetic_atom": 0}, {"order": "spins opposed in none of the Mn–Mn pairs at 2.43 Å and all at 4.06 Å (no moment on Cr)", "energy_meV_per_magnetic_atom": 28}, {"order": "spins opposed in 2/3 of the Cr–Mn pairs at 2.37 Å, 2/3 of the Mn–Mn pairs at 2.43 Å and 2/3 at 4.06 Å", "energy_meV_per_magnetic_atom": 54}]}, "ground_state": {"method": "r²SCAN", "program": "dft", "energy_above_hull_meV_per_atom": 158}, "notes_on_the_results": {"notes": ["By their coarse meshes of k-points, the list's energies can be several meV off.", "The polarisation is averaged over about 0.1 eV, and is negative since it favours the minority spin.", "Spins are opposed in all of the Cr–Mn pairs at 2.37 Å and in none of the Mn–Mn pairs at 2.43 Å.", "This is the lowest state found from 15 collinear starts. The list's distances and energies, per Cr or Mn atom, are from rougher runs with fewer k-points, on the structure relaxed from parallel spins. Some spins of a parallel start turned over by themselves, so there is no relaxed parallel state to compare with. The list leaves out further states, from +65 up."]}}